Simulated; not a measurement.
{"material": "amorphous Si₈₄Ba₁₆ oxide", "nominal_atomic_percent": {"Ba": 5.63, "O": 64.79, "Si": 29.58}, "how_its_cells_were_made": "The learned potential PET-MAD-S 1.6 cooled 6 melts of about 100 atoms (starting temperature 4100 to 4500 K) at 89 to 99 K/ps, with its pressure corrected to DFT's, to 45% of their starting temperature, and then to 300 K in a few ps. VASP, in r²SCAN+rVV10 without spin, then relaxed each glass's atoms and volume at 0 K. Springs kept the hot anions from pairing. So fast a quench leaves more disorder than a real glass has, and the composition may really crystallise or unmix.", "cell": "Number 2 of 6. One cell's values scatter about the glass's.", "atoms_in_the_cell": {"Ba": 5, "O": 65, "Si": 30}, "structure": {"method": "A learned potential's quench, last relaxed in r²SCAN+rVV10 by our DFT code.", "cubic_cell_side_angstrom": 11.398, "positions_angstrom": {"Ba": [[5.55, 10.22, 4.5], [6.23, 2.59, 8.04], [9.64, 7.01, 11.07], [2.54, 9.18, 11.09], [1.55, 1.74, 10.49]], "O": [[3.41, 5.34, 4.86], [10.62, 3.06, 3.11], [0.86, 10.97, 11.29], [4.36, 5.76, 9.33], [5.14, 7.41, 7.43], [2.1, 4.37, 9.4], [8.38, 0.31, 6.33], [3.76, 3.01, 4.02], [0.71, 9.1, 8.35], [8.81, 7.18, 8.69], [1.39, 3.5, 1.5], [3.17, 0.65, 5.15], [4.08, 0.69, 2.73], [0.19, 0.29, 8.33], [5.08, 10.13, 1.39], [6.44, 7.97, 1.43], [5.64, 11.24, 6.81], [7.83, 6.59, 6.2], [10.32, 1.87, 10.9], [1.32, 4.09, 4.07], [10.76, 2.71, 7.64], [8.18, 1.31, 2.09], [10.94, 0.77, 5.8], [11.38, 8.65, 0.45], [6.24, 5.73, 2.76], [7.35, 7.8, 3.88], [0.87, 6.78, 9.26], [8.68, 3.05, 9.19], [9.93, 9.91, 7.35], [6.3, 3.15, 2.35], [9.35, 11.37, 3.88], [5.53, 11.25, 9.44], [0.94, 5.58, 0.06], [5.92, 4.05, 4.81], [5.87, 1.12, 0.81], [8.27, 4.33, 3.6], [4.74, 4.84, 6.85], [9.86, 7.57, 4.84], [3.38, 0.26, 0.14], [10.18, 10.09, 10.01], [9.12, 2.47, 5.11], [7.95, 0.76, 10.0], [7.12, 9.83, 11.04], [10.86, 4.58, 9.51], [8.66, 6.59, 1.85], [1.62, 1.98, 6.85], [3.47, 0.63, 7.94], [2.36, 5.82, 2.38], [1.6, 1.62, 3.24], [9.16, 4.82, 7.47], [3.94, 9.5, 8.26], [3.9, 8.93, 5.6], [4.4, 3.07, 9.69], [10.37, 4.96, 5.02], [6.76, 5.47, 8.3], [7.6, 10.09, 8.43], [7.57, 10.21, 2.26], [7.9, 9.2, 5.88], [7.77, 2.85, 0.11], [3.4, 4.72, 0.19], [0.99, 6.61, 4.46], [2.5, 7.48, 7.36], [4.11, 2.7, 6.41], [11.37, 6.83, 6.81], [9.9, 10.77, 1.25]], "Si": [[8.28, 7.75, 5.2], [0.84, 3.02, 2.97], [3.12, 1.45, 6.58], [3.16, 1.55, 3.76], [0.16, 1.41, 7.14], [7.08, 10.83, 9.76], [8.83, 11.26, 2.33], [8.17, 6.13, 7.73], [6.58, 9.54, 1.14], [10.93, 10.14, 0.13], [3.85, 8.35, 7.05], [4.53, 0.3, 1.19], [2.08, 5.51, 3.98], [9.89, 3.8, 8.44], [2.07, 4.93, 1.07], [5.22, 5.89, 7.93], [4.35, 4.03, 5.36], [8.38, 10.22, 7.04], [10.92, 10.19, 8.57], [7.27, 6.96, 2.45], [3.69, 4.43, 9.98], [8.83, 2.07, 10.51], [10.98, 6.47, 5.26], [9.44, 0.88, 5.22], [9.62, 3.75, 4.22], [0.87, 5.29, 9.85], [4.7, 10.94, 8.05], [0.98, 7.57, 7.84], [6.66, 4.32, 3.41], [7.01, 2.14, 1.34]]}}, "density": {"method": "The volume that VASP's r²SCAN+rVV10 gave after the learned potential's quench.", "known_error": "It was 4% from the measured density (root mean square) in 45 oxide glasses and dense films.", "g_per_cm3": 2.88}, "thermal_conductivity": {"method": "Calculated by the harmonic theory of Allen and Feldman, in r²SCAN+rVV10 without spin, by our plane-wave PAW DFT code. That relaxed the cell's atoms again at its volume, to 0.003 eV/Å, and found its force constants by perturbation theory, at 500 eV and Γ. They were interpolated to 4×4×4 wavevectors, with the long-ranged forces of the Born charges. A mode's diffusivity sums its couplings to the others by the heat flux, and we gave that sum's delta function a Gaussian's standard deviation of 1.4 meV, which is four spacings of the lower half of the modes. The modes have Bose–Einstein statistics, and the structure is frozen at every temperature. Anharmonicity, the long free paths of sound waves, any electrons' heat and a film's interfaces are left out.", "known_error": "It usually reads low, and it failed its check on films. For about 55 bulk oxide glasses at room temperature, it gave a median 0.8 of the measured value, and 0.65 to 1.1 for eight in ten. About a quarter of those were measured as diffusivities, which we multiplied by our own heat capacities. For 19 oxide and nitride films the median was 0.8 too, but that range was 0.5 to 1.6, and it predicted the changes between one laboratory's films no better than assuming none. In–Zn and In–Ga–Zn oxides read 0.45 to 0.75, and no oxide of Hf or Zr could be checked. Other temperatures are nearly unchecked, and the cold values can be much lower still, as Si₃N₄'s was at 100 K.", "at_300_k_w_per_m_k": 0.812, "along_x_y_and_z_at_300_k_w_per_m_k": [0.808, 0.744, 0.883], "by_temperature_w_per_m_k": {"100 K": 0.403, "150 K": 0.559, "200 K": 0.669, "250 K": 0.75, "300 K": 0.812, "400 K": 0.898, "500 K": 0.952, "600 K": 0.988}}, "dielectric_response": {"method": "Perturbation theory in r²SCAN+rVV10 by our DFT code, on a shifted 2×2×2 mesh, with the ions' part from the harmonic modes at Γ. One soft mode can dominate that part in a cell.", "known_error": "These weren't themselves checked against measurements. In 356 oxide cells both constants were a median 2% above those of a method in VASP, whose static constant erred by about 25% against measured oxides. That one was 1.6 to 1.8 times too high for five of nine films with much La or Zr, and only 0.4 to 0.6 of the four highest measured constants, those of Nb₂O₅, SrTa₂O₆, LaLuO₃ and a bismuth borate.", "electronic_dielectric_constant": 2.38, "static_dielectric_constant": 5.76, "mean_born_charges_e": {"Ba": 2.57, "O": -1.68, "Si": 3.22}}, "run_times": ["r²SCAN+rVV10 relaxation, perturbation theory with a field and Allen–Feldman sums in our DFT code (100 atoms): 398 s on 16 vCPUs (AMD EPYC)."]}